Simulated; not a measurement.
{"material": "amorphous Zr₀.₇Si₀.₃O₂ on 4H-SiC", "family": "amorphous insulators on GaN and silicon carbide", "design": {"channel": "4H-SiC", "host": "Zr", "guest": "Si", "share": 0.3, "nitrogen": 0}, "what": "one periodic stack of amorphous Zr₀.₇Si₀.₃O₂ and 4H-SiC(0001), with two interfaces", "formula": "Zr23C120H24O78Si130", "method": "Quenched from the melt with the learned potential PET-MAD, and partly relaxed in r²SCAN with the channel's inner planes held. The barriers use this stack's line-up, HSE06 edges for the channel, and dielectric-dependent PBE0 edges for the vibrating glass. The channel is two mirrored halves, whose backs are capped with hydrogen and face each other across a gap.", "check_against_measurements": {"summary": "Barriers for holes were compared with 18 photoemission values from three groups, mostly of simple oxides on GaN. A change of insulator within one group's values was 0.63 eV off, against 1.03 eV for predicting no change, but among the metal oxides alone it was hardly better than predicting no change. Barriers for electrons failed the same check (1.6 eV off, no better than no change), and oxynitrides, the interface's own dipole and the other properties are unchecked.", "properties": {"barrier for holes": {"bar": "missed, with an error in a change of 0.63 eV, where 0.5 was allowed and predicting no change gives 1.03", "least_change_taken_as_resolved": "0.65 eV"}}, "failed": {"barrier for electrons": "an error in a change of 1.63 eV, against a bar of 0.50 and 1.60 for predicting no change"}}, "known_limit": "Against 12 measured cases on GaN and SiC, ten of this method's conduction edges were within about 0.8 eV, as often high as low. MgO's was about 3 eV too low, and that of an oxide of Al and Ti 1.5 eV too high. So a change in the barrier for electrons between insulators was no better than predicting none.", "caveats": ["By our own rule, a cell is partly crystallised if its cations' strongest Bragg peak is over half a perfect crystal's. Glassy ones have 0.15 to 0.4 of it, and some lie between.", "The hybrid's gaps of these glasses can miss those of real films by about 2 eV either way. Silica's is 9.9 eV against a measured 8.9 (Afanas'ev and Stesmans, 2000), and MgO's barriers on GaN are 2.3 eV for holes and 0.1 for electrons, against a measured 1.2 and 2.8 (Supardan and colleagues, 2019)."], "quench_ps": 13.8, "partly_crystallised": false, "strongest_bragg_peak_of_the_cations": 0.206, "barriers_ev": {"electrons": 1.179, "holes": 1.906}, "r2scan_gap_at_one_k_point_ev": 1.896, "largest_force_left_ev_angstrom": 0.059, "structure_from_learned_potential": {"lattice_angstrom": [[9.228, 5.328, 0.0], [-9.228, 5.328, 0.0], [0.0, 0.0, 44.611]], "sites_fractional": [["Si", 0.0, 0.5036, 0.6154], ["Si", 0.1657, 0.8345, 0.6129], ["Si", 0.0058, 0.0065, 0.6155], ["Si", 0.1722, 0.3378, 0.6147], ["Si", 0.3361, 0.6663, 0.6154], ["Si", 0.3377, 0.1657, 0.6134], ["Si", 0.4988, 0.4977, 0.6139], ["Si", 0.668, 0.8352, 0.6154], ["Si", 0.505, 0.0008, 0.613], ["Si", 0.6686, 0.3366, 0.6157], ["Si", 0.8347, 0.6694, 0.6145], ["Si", 0.8364, 0.1677, 0.6148], ["C", 0.1686, 0.6673, 0.6011], ["C", 0.3357, 0.9988, 0.5997], ["C", 0.1719, 0.1705, 0.6004], ["C", 0.3358, 0.5023, 0.5999], ["C", 0.501, 0.8326, 0.6002], ["C", 0.503, 0.334, 0.6002], ["C", 0.6663, 0.6669, 0.6013], ["C", 0.836, 0.0014, 0.6009], ["C", 0.6703, 0.1704, 0.6008], ["C", 0.8338, 0.5014, 0.6006], ["C", 0.0007, 0.837, 0.6002], ["C", 0.0025, 0.3363, 0.6014], ["Si", 0.167, 0.6664, 0.5582], ["Si", 0.3336, 0.9996, 0.5575], ["Si", 0.1674, 0.1674, 0.5581], ["Si", 0.3337, 0.5004, 0.5578], ["Si", 0.4999, 0.8327, 0.558], ["Si", 0.5007, 0.3336, 0.5579], ["Si", 0.6664, 0.6668, 0.5584], ["Si", 0.8338, 0.0002, 0.5584], ["Si", 0.6675, 0.1677, 0.5581], ["Si", 0.8331, 0.4999, 0.5582], ["Si", 0.9998, 0.8342, 0.5579], ["Si", 0.0003, 0.3338, 0.5584], ["C", 0.1667, 0.5, 0.5439], ["C", 0.3333, 0.8333, 0.5439], ["C", 0.1667, 1.0, 0.5439], ["C", 0.3333, 0.3333, 0.5439], ["C", 0.5, 0.6667, 0.5439], ["C", 0.5, 0.1667, 0.5439], ["C", 0.6667, 0.5, 0.5439], ["C", 0.8333, 0.8333, 0.5439], ["C", 0.6667, 1.0, 0.5439], ["C", 0.8333, 0.3333, 0.5439], ["C", 0.0, 0.6667, 0.5439], ["C", 0.0, 0.1667, 0.5439], ["Si", 0.1667, 0.5, 0.5014], ["Si", 0.3333, 0.8333, 0.5014], ["Si", 0.1667, 1.0, 0.5014], ["Si", 0.3333, 0.3333, 0.5014], ["Si", 0.5, 0.6667, 0.5014], ["Si", 0.5, 0.1667, 0.5014], ["Si", 0.6667, 0.5, 0.5014], ["Si", 0.8333, 0.8333, 0.5014], ["Si", 0.6667, 1.0, 0.5014], ["Si", 0.8333, 0.3333, 0.5014], ["Si", 0.0, 0.6667, 0.5014], ["Si", 0.0, 0.1667, 0.5014], ["C", 0.1667, 0.6667, 0.4873], ["C", 0.3333, 0.0, 0.4873], ["C", 0.1667, 0.1667, 0.4873], ["C", 0.3333, 0.5, 0.4873], ["C", 0.5, 0.8333, 0.4873], ["C", 0.5, 0.3333, 0.4873], ["C", 0.6667, 0.6667, 0.4873], ["C", 0.8333, 0.0, 0.4873], ["C", 0.6667, 0.1667, 0.4873], ["C", 0.8333, 0.5, 0.4873], ["C", 0.0, 0.8333, 0.4873], ["C", 0.0, 0.3333, 0.4873], ["Si", 0.1667, 0.6667, 0.445], ["Si", 0.3333, 0.0, 0.445], ["Si", 0.1667, 0.1667, 0.445], ["Si", 0.3333, 0.5, 0.445], ["Si", 0.5, 0.8333, 0.445], ["Si", 0.5, 0.3333, 0.445], ["Si", 0.6667, 0.6667, 0.445], ["Si", 0.8333, 0.0, 0.445], ["Si", 0.6667, 0.1667, 0.445], ["Si", 0.8333, 0.5, 0.445], ["Si", 0.0, 0.8333, 0.445], ["Si", 0.0, 0.3333, 0.445], ["C", 1.0, 0.5, 0.431], ["C", 0.1667, 0.8333, 0.431], ["C", 0.0, 0.0, 0.431], ["C", 0.1667, 0.3333, 0.431], ["C", 0.3333, 0.6667, 0.431], ["C", 0.3333, 0.1667, 0.431], ["C", 0.5, 0.5, 0.431], ["C", 0.6667, 0.8333, 0.431], ["C", 0.5, 1.0, 0.431], ["C", 0.6667, 0.3333, 0.431], ["C", 0.8333, 0.6667, 0.431], ["C", 0.8333, 0.1667, 0.431], ["Si", 1.0, 0.5, 0.3885], ["Si", 0.1667, 0.8333, 0.3885], ["Si", 0.0, 0.0, 0.3885], ["Si", 0.1667, 0.3333, 0.3885], ["Si", 0.3333, 0.6667, 0.3885], ["Si", 0.3333, 0.1667, 0.3885], ["Si", 0.5, 0.5, 0.3885], ["Si", 0.6667, 0.8333, 0.3885], ["Si", 0.5, 1.0, 0.3885], ["Si", 0.6667, 0.3333, 0.3885], ["Si", 0.8333, 0.6667, 0.3885], ["Si", 0.8333, 0.1667, 0.3885], ["C", 0.1667, 0.6667, 0.3744], ["C", 0.3333, 0.0, 0.3744], ["C", 0.1667, 0.1667, 0.3744], ["C", 0.3333, 0.5, 0.3744], ["C", 0.5, 0.8333, 0.3744], ["C", 0.5, 0.3333, 0.3744], ["C", 0.6667, 0.6667, 0.3744], ["C", 0.8333, 0.0, 0.3744], ["C", 0.6667, 0.1667, 0.3744], ["C", 0.8333, 0.5, 0.3744], ["C", 0.0, 0.8333, 0.3744], ["C", 0.0, 0.3333, 0.3744], ["H", 0.1667, 0.6667, 0.3504], ["H", 0.3333, 0.0, 0.3504], ["H", 0.1667, 0.1667, 0.3504], ["H", 0.3333, 0.5, 0.3504], ["H", 0.5, 0.8333, 0.3504], ["H", 0.5, 0.3333, 0.3504], ["H", 0.6667, 0.6667, 0.3504], ["H", 0.8333, 0.0, 0.3504], ["H", 0.6667, 0.1667, 0.3504], ["H", 0.8333, 0.5, 0.3504], ["H", 0.0, 0.8333, 0.3504], ["H", 0.0, 0.3333, 0.3504], ["Si", 0.9989, 0.5063, 0.9994], ["Si", 0.17, 0.8348, 0.9989], ["Si", 0.9986, 0.9984, 0.9982], ["Si", 0.1696, 0.3329, 0.0007], ["Si", 0.33, 0.6668, 0.9994], ["Si", 0.333, 0.1676, 0.0007], ["Si", 0.4974, 0.498, 0.0003], ["Si", 0.6642, 0.8311, 0.9985], ["Si", 0.5003, 0.0002, 0.9996], ["Si", 0.668, 0.3388, 0.9993], ["Si", 0.833, 0.6676, 0.9989], ["Si", 0.8331, 0.1664, 0.0074], ["C", 0.1655, 0.6678, 0.0145], ["C", 0.3347, 0.002, 0.0139], ["C", 0.1644, 0.1644, 0.0142], ["C", 0.3326, 0.501, 0.0145], ["C", 0.4996, 0.8335, 0.0133], ["C", 0.5001, 0.333, 0.0145], ["C", 0.6653, 0.6657, 0.0133], ["C", 0.8321, 0.9987, 0.0139], ["C", 0.6671, 0.1695, 0.0136], ["C", 0.8327, 0.5021, 0.0142], ["C", 0.0007, 0.8336, 0.013], ["C", 0.0012, 0.3359, 0.0126], ["Si", 0.1663, 0.6674, 0.0563], ["Si", 0.333, 0.9999, 0.0563], ["Si", 0.1664, 0.1657, 0.0564], ["Si", 0.3337, 0.5005, 0.0565], ["Si", 0.4995, 0.8327, 0.0559], ["Si", 0.5002, 0.3336, 0.0565], ["Si", 0.6662, 0.6662, 0.0559], ["Si", 0.833, 0.999, 0.0569], ["Si", 0.666, 0.1671, 0.057], ["Si", 0.8333, 0.5014, 0.0563], ["Si", 0.0004, 0.8332, 0.0557], ["Si", 0.0011, 0.3347, 0.0568], ["C", 0.1667, 0.5, 0.0704], ["C", 0.3333, 0.8333, 0.0704], ["C", 0.1667, 1.0, 0.0704], ["C", 0.3333, 0.3333, 0.0704], ["C", 0.5, 0.6667, 0.0704], ["C", 0.5, 0.1667, 0.0704], ["C", 0.6667, 0.5, 0.0704], ["C", 0.8333, 0.8333, 0.0704], ["C", 0.6667, 1.0, 0.0704], ["C", 0.8333, 0.3333, 0.0704], ["C", 0.0, 0.6667, 0.0704], ["C", 0.0, 0.1667, 0.0704], ["Si", 0.1667, 0.5, 0.1129], ["Si", 0.3333, 0.8333, 0.1129], ["Si", 0.1667, 1.0, 0.1129], ["Si", 0.3333, 0.3333, 0.1129], ["Si", 0.5, 0.6667, 0.1129], ["Si", 0.5, 0.1667, 0.1129], ["Si", 0.6667, 0.5, 0.1129], ["Si", 0.8333, 0.8333, 0.1129], ["Si", 0.6667, 1.0, 0.1129], ["Si", 0.8333, 0.3333, 0.1129], ["Si", 0.0, 0.6667, 0.1129], ["Si", 0.0, 0.1667, 0.1129], ["C", 0.1667, 0.6667, 0.127], ["C", 0.3333, 0.0, 0.127], ["C", 0.1667, 0.1667, 0.127], ["C", 0.3333, 0.5, 0.127], ["C", 0.5, 0.8333, 0.127], ["C", 0.5, 0.3333, 0.127], ["C", 0.6667, 0.6667, 0.127], ["C", 0.8333, 0.0, 0.127], ["C", 0.6667, 0.1667, 0.127], ["C", 0.8333, 0.5, 0.127], ["C", 0.0, 0.8333, 0.127], ["C", 0.0, 0.3333, 0.127], ["Si", 0.1667, 0.6667, 0.1693], ["Si", 0.3333, 0.0, 0.1693], ["Si", 0.1667, 0.1667, 0.1693], ["Si", 0.3333, 0.5, 0.1693], ["Si", 0.5, 0.8333, 0.1693], ["Si", 0.5, 0.3333, 0.1693], ["Si", 0.6667, 0.6667, 0.1693], ["Si", 0.8333, 0.0, 0.1693], ["Si", 0.6667, 0.1667, 0.1693], ["Si", 0.8333, 0.5, 0.1693], ["Si", 0.0, 0.8333, 0.1693], ["Si", 0.0, 0.3333, 0.1693], ["C", 1.0, 0.5, 0.1833], ["C", 0.1667, 0.8333, 0.1833], ["C", 0.0, 0.0, 0.1833], ["C", 0.1667, 0.3333, 0.1833], ["C", 0.3333, 0.6667, 0.1833], ["C", 0.3333, 0.1667, 0.1833], ["C", 0.5, 0.5, 0.1833], ["C", 0.6667, 0.8333, 0.1833], ["C", 0.5, 1.0, 0.1833], ["C", 0.6667, 0.3333, 0.1833], ["C", 0.8333, 0.6667, 0.1833], ["C", 0.8333, 0.1667, 0.1833], ["Si", 1.0, 0.5, 0.2258], ["Si", 0.1667, 0.8333, 0.2258], ["Si", 0.0, 0.0, 0.2258], ["Si", 0.1667, 0.3333, 0.2258], ["Si", 0.3333, 0.6667, 0.2258], ["Si", 0.3333, 0.1667, 0.2258], ["Si", 0.5, 0.5, 0.2258], ["Si", 0.6667, 0.8333, 0.2258], ["Si", 0.5, 1.0, 0.2258], ["Si", 0.6667, 0.3333, 0.2258], ["Si", 0.8333, 0.6667, 0.2258], ["Si", 0.8333, 0.1667, 0.2258], ["C", 0.1667, 0.6667, 0.2399], ["C", 0.3333, 0.0, 0.2399], ["C", 0.1667, 0.1667, 0.2399], ["C", 0.3333, 0.5, 0.2399], ["C", 0.5, 0.8333, 0.2399], ["C", 0.5, 0.3333, 0.2399], ["C", 0.6667, 0.6667, 0.2399], ["C", 0.8333, 0.0, 0.2399], ["C", 0.6667, 0.1667, 0.2399], ["C", 0.8333, 0.5, 0.2399], ["C", 0.0, 0.8333, 0.2399], ["C", 0.0, 0.3333, 0.2399], ["H", 0.1667, 0.6667, 0.2639], ["H", 0.3333, 0.0, 0.2639], ["H", 0.1667, 0.1667, 0.2639], ["H", 0.3333, 0.5, 0.2639], ["H", 0.5, 0.8333, 0.2639], ["H", 0.5, 0.3333, 0.2639], ["H", 0.6667, 0.6667, 0.2639], ["H", 0.8333, 0.0, 0.2639], ["H", 0.6667, 0.1667, 0.2639], ["H", 0.8333, 0.5, 0.2639], ["H", 0.0, 0.8333, 0.2639], ["H", 0.0, 0.3333, 0.2639], ["Zr", 0.6819, 0.7012, 0.8651], ["O", 0.8453, 0.6758, 0.6507], ["O", 0.6758, 0.0401, 0.7847], ["O", 0.1609, 0.8363, 0.65], ["O", 0.0475, 0.3497, 0.8685], ["Si", 0.9219, 0.9364, 0.7257], ["Zr", 0.0948, 0.8382, 0.7979], ["O", 0.1915, 0.8425, 0.9627], ["O", 0.3235, 0.3399, 0.9144], ["O", 0.4802, 0.1484, 0.852], ["O", 0.6306, 0.3574, 0.8982], ["O", 0.3653, 0.5525, 0.7933], ["Zr", 0.3101, 0.1622, 0.8259], ["O", 0.3755, 0.131, 0.9048], ["O", 0.9624, 0.1471, 0.7799], ["O", 0.8136, 0.8829, 0.7534], ["Zr", 0.8666, 0.3417, 0.6839], ["O", 0.3828, 0.0009, 0.7538], ["O", 0.8821, 0.872, 0.8599], ["O", 0.5488, 0.3164, 0.7262], ["O", 0.462, 0.2149, 0.7915], ["O", 0.4719, 0.8868, 0.705], ["O", 0.6634, 0.34, 0.6533], ["O", 0.3141, 0.6616, 0.9635], ["O", 0.8727, 0.4348, 0.8509], ["Zr", 0.3615, 0.52, 0.6825], ["O", 0.0282, 0.3253, 0.6995], ["O", 0.0098, 0.8698, 0.9082], ["O", 0.7324, 0.5712, 0.8437], ["O", 0.555, 0.5397, 0.7046], ["O", 0.1048, 0.7293, 0.7591], ["Si", 0.913, 0.3757, 0.8804], ["Zr", 0.8092, 0.956, 0.7951], ["Zr", 0.9869, 0.6994, 0.6822], ["O", 0.9001, 0.3659, 0.762], ["Zr", 0.5011, 0.0355, 0.795], ["O", 0.2984, 0.3157, 0.6972], ["Zr", 0.8277, 0.8389, 0.9321], ["O", 0.9462, 0.4943, 0.907], ["O", 0.7165, 0.558, 0.7558], ["Si", 0.3284, 0.3303, 0.9494], ["O", 0.5127, 0.9994, 0.6501], ["Si", 0.573, 0.4741, 0.7363], ["O", 0.1912, 0.0683, 0.7841], ["O", 0.331, 0.1828, 0.9632], ["Si", 0.4842, 0.2494, 0.8805], ["O", 0.8277, 0.6658, 0.9618], ["O", 0.0349, 0.371, 0.811], ["Si", 0.3222, 0.4946, 0.7601], ["Si", 0.0048, 0.3116, 0.7765], ["Si", 0.885, 0.5818, 0.8379], ["O", 0.7135, 0.8824, 0.8981], ["Zr", 0.6809, 0.0189, 0.8736], ["O", 0.4111, 0.3272, 0.8611], ["Zr", 0.3223, 0.7931, 0.7406], ["O", 0.4155, 0.4104, 0.7546], ["O", 0.094, 0.073, 0.7258], ["O", 0.3541, 0.1539, 0.6498], ["O", 0.1695, 0.2507, 0.8385], ["Si", 0.0225, 0.8737, 0.8723], ["O", 0.185, 0.3496, 0.6514], ["Zr", 0.4872, 0.3086, 0.6813], ["O", 0.9892, 0.5119, 0.6523], ["Zr", 0.4304, 0.7151, 0.8228], ["O", 0.9949, 0.5143, 0.9632], ["Zr", 0.3268, 0.1557, 0.7491], ["O", 0.7931, 0.2161, 0.8908], ["O", 0.6794, 0.8321, 0.9628], ["O", 0.2307, 0.5274, 0.9068], ["O", 0.2341, 0.807, 0.9062], ["O", 0.1535, 0.3818, 0.7573], ["Zr", 0.9, 0.548, 0.7564], ["O", 0.1932, 0.7764, 0.7034], ["O", 0.726, 0.6405, 0.9083], ["O", 0.9789, 0.9877, 0.9625], ["O", 0.1865, 0.3286, 0.9643], ["O", 0.4525, 0.5997, 0.8611], ["O", 0.9396, 0.868, 0.8042], ["O", 0.499, 0.9724, 0.8967], ["O", 0.4813, 0.4761, 0.6511], ["O", 0.3511, 0.6055, 0.7312], ["Zr", 0.1629, 0.6251, 0.9317], ["O", 0.0257, 0.0309, 0.6516], ["Zr", 0.2816, 0.419, 0.8775], ["O", 0.341, 0.6528, 0.6524], ["O", 0.9327, 0.802, 0.7112], ["Zr", 0.3328, 0.9034, 0.8638], ["O", 0.2737, 0.7097, 0.8474], ["O", 0.4741, 0.4698, 0.9638], ["O", 0.3965, 0.808, 0.7835], ["O", 0.0196, 0.7314, 0.8536], ["O", 0.6625, 0.8457, 0.6516], ["Si", 0.0183, 0.2544, 0.8363], ["Zr", 0.7663, 0.4905, 0.9289], ["O", 0.352, 0.1015, 0.7033], ["O", 0.8958, 0.5196, 0.7095], ["O", 0.8582, 0.0089, 0.7014], ["Zr", 0.6707, 0.9897, 0.6829], ["O", 0.674, 0.3504, 0.9631], ["O", 0.1801, 0.0006, 0.8603], ["O", 0.5068, 0.0156, 0.9637], ["O", 0.5237, 0.9423, 0.8384], ["O", 0.9342, 0.603, 0.8029], ["O", 0.8355, 0.1685, 0.6519], ["Zr", 0.0774, 0.1783, 0.6854], ["O", 0.2934, 0.9503, 0.8182], ["Zr", 0.3398, 0.9468, 0.6783], ["Zr", 0.3601, 0.9837, 0.9325], ["O", 0.6952, 0.1735, 0.6998], ["O", 0.6526, 0.8006, 0.8263], ["O", 0.8624, 0.1081, 0.8385]]}, "structure_after_r2scan": {"lattice_angstrom": [[9.228, 5.328, 0.0], [-9.228, 5.328, 0.0], [0.0, 0.0, 44.611]], "sites_fractional": [["Si", 0.9983, 0.5018, 0.6153], ["Si", 0.1641, 0.8327, 0.6128], ["Si", 0.0042, 0.0049, 0.6152], ["Si", 0.1704, 0.336, 0.6144], ["Si", 0.3348, 0.6644, 0.6152], ["Si", 0.336, 0.1642, 0.6134], ["Si", 0.4976, 0.4962, 0.6139], ["Si", 0.6669, 0.8339, 0.6152], ["Si", 0.5031, 0.9988, 0.613], ["Si", 0.667, 0.335, 0.6155], ["Si", 0.8337, 0.6682, 0.6144], ["Si", 0.8343, 0.1658, 0.6146], ["C", 0.1672, 0.6658, 0.6011], ["C", 0.3342, 0.9973, 0.5998], ["C", 0.1705, 0.1691, 0.6003], ["C", 0.3345, 0.5005, 0.5998], ["C", 0.4999, 0.8313, 0.6002], ["C", 0.5014, 0.3326, 0.6001], ["C", 0.6653, 0.6657, 0.6014], ["C", 0.8348, 0.0001, 0.6008], ["C", 0.6685, 0.1686, 0.6007], ["C", 0.8326, 0.5003, 0.6005], ["C", 0.9997, 0.8357, 0.6001], ["C", 0.0009, 0.3347, 0.6015], ["Si", 0.1668, 0.666, 0.5583], ["Si", 0.3333, 0.9992, 0.5576], ["Si", 0.1673, 0.1672, 0.558], ["Si", 0.3335, 0.5001, 0.5578], ["Si", 0.4997, 0.8324, 0.558], ["Si", 0.5005, 0.3334, 0.5579], ["Si", 0.6662, 0.6664, 0.5584], ["Si", 0.8336, 0.9999, 0.5583], ["Si", 0.6672, 0.1674, 0.5581], ["Si", 0.8328, 0.4996, 0.5582], ["Si", 0.9996, 0.834, 0.5579], ["Si", 1.0, 0.3335, 0.5584], ["C", 0.1667, 0.5, 0.5439], ["C", 0.3333, 0.8333, 0.5439], ["C", 0.1667, 1.0, 0.5439], ["C", 0.3333, 0.3333, 0.5439], ["C", 0.5, 0.6667, 0.5439], ["C", 0.5, 0.1667, 0.5439], ["C", 0.6667, 0.5, 0.5439], ["C", 0.8333, 0.8333, 0.5439], ["C", 0.6667, 1.0, 0.5439], ["C", 0.8333, 0.3333, 0.5439], ["C", 0.0, 0.6667, 0.5439], ["C", 0.0, 0.1667, 0.5439], ["Si", 0.1667, 0.5, 0.5014], ["Si", 0.3333, 0.8333, 0.5014], ["Si", 0.1667, 1.0, 0.5014], ["Si", 0.3333, 0.3333, 0.5014], ["Si", 0.5, 0.6667, 0.5014], ["Si", 0.5, 0.1667, 0.5014], ["Si", 0.6667, 0.5, 0.5014], ["Si", 0.8333, 0.8333, 0.5014], ["Si", 0.6667, 1.0, 0.5014], ["Si", 0.8333, 0.3333, 0.5014], ["Si", 0.0, 0.6667, 0.5014], ["Si", 0.0, 0.1667, 0.5014], ["C", 0.1667, 0.6667, 0.4873], ["C", 0.3333, 0.0, 0.4873], ["C", 0.1667, 0.1667, 0.4873], ["C", 0.3333, 0.5, 0.4873], ["C", 0.5, 0.8333, 0.4873], ["C", 0.5, 0.3333, 0.4873], ["C", 0.6667, 0.6667, 0.4873], ["C", 0.8333, 0.0, 0.4873], ["C", 0.6667, 0.1667, 0.4873], ["C", 0.8333, 0.5, 0.4873], ["C", 0.0, 0.8333, 0.4873], ["C", 0.0, 0.3333, 0.4873], ["Si", 0.1667, 0.6667, 0.445], ["Si", 0.3333, 0.0, 0.445], ["Si", 0.1667, 0.1667, 0.445], ["Si", 0.3333, 0.5, 0.445], ["Si", 0.5, 0.8333, 0.445], ["Si", 0.5, 0.3333, 0.445], ["Si", 0.6667, 0.6667, 0.445], ["Si", 0.8333, 0.0, 0.445], ["Si", 0.6667, 0.1667, 0.445], ["Si", 0.8333, 0.5, 0.445], ["Si", 0.0, 0.8333, 0.445], ["Si", 0.0, 0.3333, 0.445], ["C", 1.0, 0.5, 0.431], ["C", 0.1667, 0.8333, 0.431], ["C", 0.0, 0.0, 0.431], ["C", 0.1667, 0.3333, 0.431], ["C", 0.3333, 0.6667, 0.431], ["C", 0.3333, 0.1667, 0.431], ["C", 0.5, 0.5, 0.431], ["C", 0.6667, 0.8333, 0.431], ["C", 0.5, 1.0, 0.431], ["C", 0.6667, 0.3333, 0.431], ["C", 0.8333, 0.6667, 0.431], ["C", 0.8333, 0.1667, 0.431], ["Si", 1.0, 0.5, 0.3885], ["Si", 0.1667, 0.8333, 0.3885], ["Si", 0.0, 0.0, 0.3885], ["Si", 0.1667, 0.3333, 0.3885], ["Si", 0.3333, 0.6667, 0.3885], ["Si", 0.3333, 0.1667, 0.3885], ["Si", 0.5, 0.5, 0.3885], ["Si", 0.6667, 0.8333, 0.3885], ["Si", 0.5, 1.0, 0.3885], ["Si", 0.6667, 0.3333, 0.3885], ["Si", 0.8333, 0.6667, 0.3885], ["Si", 0.8333, 0.1667, 0.3885], ["C", 0.1667, 0.6667, 0.3744], ["C", 0.3333, 0.0, 0.3744], ["C", 0.1667, 0.1667, 0.3744], ["C", 0.3333, 0.5, 0.3744], ["C", 0.5, 0.8333, 0.3744], ["C", 0.5, 0.3333, 0.3744], ["C", 0.6667, 0.6667, 0.3744], ["C", 0.8333, 0.0, 0.3744], ["C", 0.6667, 0.1667, 0.3744], ["C", 0.8333, 0.5, 0.3744], ["C", 0.0, 0.8333, 0.3744], ["C", 0.0, 0.3333, 0.3744], ["H", 0.1667, 0.6667, 0.3504], ["H", 0.3333, 0.0, 0.3504], ["H", 0.1667, 0.1667, 0.3504], ["H", 0.3333, 0.5, 0.3504], ["H", 0.5, 0.8333, 0.3504], ["H", 0.5, 0.3333, 0.3504], ["H", 0.6667, 0.6667, 0.3504], ["H", 0.8333, 0.0, 0.3504], ["H", 0.6667, 0.1667, 0.3504], ["H", 0.8333, 0.5, 0.3504], ["H", 0.0, 0.8333, 0.3504], ["H", 0.0, 0.3333, 0.3504], ["Si", 0.9981, 0.5049, 0.9993], ["Si", 0.1692, 0.834, 0.9988], ["Si", 0.9977, 0.9977, 0.9982], ["Si", 0.1689, 0.3321, 0.0005], ["Si", 0.3295, 0.6656, 0.9993], ["Si", 0.3324, 0.1671, 0.0007], ["Si", 0.4966, 0.4972, 0.0002], ["Si", 0.6633, 0.8305, 0.9984], ["Si", 0.5, 0.9998, 0.9995], ["Si", 0.6672, 0.3376, 0.9994], ["Si", 0.8323, 0.6666, 0.9989], ["Si", 0.8324, 0.1657, 0.0071], ["C", 0.1652, 0.6669, 0.0143], ["C", 0.3341, 0.0015, 0.0138], ["C", 0.1637, 0.1637, 0.0141], ["C", 0.3322, 0.5005, 0.0144], ["C", 0.4988, 0.8327, 0.0131], ["C", 0.4997, 0.3325, 0.0145], ["C", 0.6647, 0.665, 0.0132], ["C", 0.8314, 0.9983, 0.0139], ["C", 0.6666, 0.1687, 0.0136], ["C", 0.8323, 0.5013, 0.0141], ["C", 0.0001, 0.833, 0.0128], ["C", 0.0008, 0.3351, 0.0126], ["Si", 0.1661, 0.6671, 0.0561], ["Si", 0.3329, 0.9998, 0.0561], ["Si", 0.1662, 0.1655, 0.0563], ["Si", 0.3336, 0.5004, 0.0563], ["Si", 0.4992, 0.8324, 0.0557], ["Si", 0.5002, 0.3335, 0.0564], ["Si", 0.6658, 0.6658, 0.0558], ["Si", 0.8328, 0.9989, 0.0568], ["Si", 0.6659, 0.1669, 0.0569], ["Si", 0.8332, 0.5012, 0.0562], ["Si", 0.0005, 0.8331, 0.0556], ["Si", 0.0009, 0.3343, 0.0568], ["C", 0.1667, 0.5, 0.0704], ["C", 0.3333, 0.8333, 0.0704], ["C", 0.1667, 1.0, 0.0704], ["C", 0.3333, 0.3333, 0.0704], ["C", 0.5, 0.6667, 0.0704], ["C", 0.5, 0.1667, 0.0704], ["C", 0.6667, 0.5, 0.0704], ["C", 0.8333, 0.8333, 0.0704], ["C", 0.6667, 1.0, 0.0704], ["C", 0.8333, 0.3333, 0.0704], ["C", 0.0, 0.6667, 0.0704], ["C", 0.0, 0.1667, 0.0704], ["Si", 0.1667, 0.5, 0.1129], ["Si", 0.3333, 0.8333, 0.1129], ["Si", 0.1667, 1.0, 0.1129], ["Si", 0.3333, 0.3333, 0.1129], ["Si", 0.5, 0.6667, 0.1129], ["Si", 0.5, 0.1667, 0.1129], ["Si", 0.6667, 0.5, 0.1129], ["Si", 0.8333, 0.8333, 0.1129], ["Si", 0.6667, 1.0, 0.1129], ["Si", 0.8333, 0.3333, 0.1129], ["Si", 0.0, 0.6667, 0.1129], ["Si", 0.0, 0.1667, 0.1129], ["C", 0.1667, 0.6667, 0.127], ["C", 0.3333, 0.0, 0.127], ["C", 0.1667, 0.1667, 0.127], ["C", 0.3333, 0.5, 0.127], ["C", 0.5, 0.8333, 0.127], ["C", 0.5, 0.3333, 0.127], ["C", 0.6667, 0.6667, 0.127], ["C", 0.8333, 0.0, 0.127], ["C", 0.6667, 0.1667, 0.127], ["C", 0.8333, 0.5, 0.127], ["C", 0.0, 0.8333, 0.127], ["C", 0.0, 0.3333, 0.127], ["Si", 0.1667, 0.6667, 0.1693], ["Si", 0.3333, 0.0, 0.1693], ["Si", 0.1667, 0.1667, 0.1693], ["Si", 0.3333, 0.5, 0.1693], ["Si", 0.5, 0.8333, 0.1693], ["Si", 0.5, 0.3333, 0.1693], ["Si", 0.6667, 0.6667, 0.1693], ["Si", 0.8333, 0.0, 0.1693], ["Si", 0.6667, 0.1667, 0.1693], ["Si", 0.8333, 0.5, 0.1693], ["Si", 0.0, 0.8333, 0.1693], ["Si", 0.0, 0.3333, 0.1693], ["C", 1.0, 0.5, 0.1833], ["C", 0.1667, 0.8333, 0.1833], ["C", 0.0, 0.0, 0.1833], ["C", 0.1667, 0.3333, 0.1833], ["C", 0.3333, 0.6667, 0.1833], ["C", 0.3333, 0.1667, 0.1833], ["C", 0.5, 0.5, 0.1833], ["C", 0.6667, 0.8333, 0.1833], ["C", 0.5, 1.0, 0.1833], ["C", 0.6667, 0.3333, 0.1833], ["C", 0.8333, 0.6667, 0.1833], ["C", 0.8333, 0.1667, 0.1833], ["Si", 1.0, 0.5, 0.2258], ["Si", 0.1667, 0.8333, 0.2258], ["Si", 0.0, 0.0, 0.2258], ["Si", 0.1667, 0.3333, 0.2258], ["Si", 0.3333, 0.6667, 0.2258], ["Si", 0.3333, 0.1667, 0.2258], ["Si", 0.5, 0.5, 0.2258], ["Si", 0.6667, 0.8333, 0.2258], ["Si", 0.5, 1.0, 0.2258], ["Si", 0.6667, 0.3333, 0.2258], ["Si", 0.8333, 0.6667, 0.2258], ["Si", 0.8333, 0.1667, 0.2258], ["C", 0.1667, 0.6667, 0.2399], ["C", 0.3333, 0.0, 0.2399], ["C", 0.1667, 0.1667, 0.2399], ["C", 0.3333, 0.5, 0.2399], ["C", 0.5, 0.8333, 0.2399], ["C", 0.5, 0.3333, 0.2399], ["C", 0.6667, 0.6667, 0.2399], ["C", 0.8333, 0.0, 0.2399], ["C", 0.6667, 0.1667, 0.2399], ["C", 0.8333, 0.5, 0.2399], ["C", 0.0, 0.8333, 0.2399], ["C", 0.0, 0.3333, 0.2399], ["H", 0.1667, 0.6667, 0.2639], ["H", 0.3333, 0.0, 0.2639], ["H", 0.1667, 0.1667, 0.2639], ["H", 0.3333, 0.5, 0.2639], ["H", 0.5, 0.8333, 0.2639], ["H", 0.5, 0.3333, 0.2639], ["H", 0.6667, 0.6667, 0.2639], ["H", 0.8333, 0.0, 0.2639], ["H", 0.6667, 0.1667, 0.2639], ["H", 0.8333, 0.5, 0.2639], ["H", 0.0, 0.8333, 0.2639], ["H", 0.0, 0.3333, 0.2639], ["Zr", 0.6795, 0.6944, 0.8649], ["O", 0.8439, 0.6737, 0.6506], ["O", 0.6734, 0.0327, 0.7846], ["O", 0.1586, 0.8328, 0.65], ["O", 0.0455, 0.3448, 0.8685], ["Si", 0.9184, 0.9315, 0.7256], ["Zr", 0.0948, 0.8328, 0.7969], ["O", 0.1902, 0.8401, 0.9625], ["O", 0.3247, 0.3361, 0.9142], ["O", 0.4775, 0.142, 0.8525], ["O", 0.6286, 0.3514, 0.8985], ["O", 0.3646, 0.5461, 0.7931], ["Zr", 0.3097, 0.1568, 0.8257], ["O", 0.3704, 0.1235, 0.9045], ["O", 0.9598, 0.1412, 0.7794], ["O", 0.8075, 0.8777, 0.753], ["Zr", 0.8623, 0.3376, 0.6839], ["O", 0.3755, 0.9918, 0.7537], ["O", 0.8796, 0.864, 0.8583], ["O", 0.5446, 0.3085, 0.7264], ["O", 0.4595, 0.2072, 0.7914], ["O", 0.468, 0.8807, 0.7048], ["O", 0.6612, 0.3368, 0.653], ["O", 0.3146, 0.6606, 0.9632], ["O", 0.8688, 0.4273, 0.8506], ["Zr", 0.3574, 0.5148, 0.6818], ["O", 0.024, 0.32, 0.699], ["O", 0.006, 0.8687, 0.9078], ["O", 0.7289, 0.5643, 0.8431], ["O", 0.5511, 0.5299, 0.7045], ["O", 0.1016, 0.7201, 0.7588], ["Si", 0.91, 0.3697, 0.8802], ["Zr", 0.8077, 0.95, 0.7951], ["Zr", 0.9838, 0.6943, 0.6819], ["O", 0.894, 0.3577, 0.762], ["Zr", 0.498, 0.0279, 0.7945], ["O", 0.2945, 0.31, 0.6967], ["Zr", 0.8255, 0.8344, 0.9326], ["O", 0.9444, 0.4877, 0.9068], ["O", 0.7111, 0.5498, 0.7562], ["Si", 0.3279, 0.3291, 0.9494], ["O", 0.5087, 0.995, 0.6501], ["Si", 0.5683, 0.4657, 0.7365], ["O", 0.1884, 0.0626, 0.7842], ["O", 0.3302, 0.1822, 0.9631], ["Si", 0.4816, 0.244, 0.8809], ["O", 0.8267, 0.6633, 0.9617], ["O", 0.0323, 0.3646, 0.811], ["Si", 0.3185, 0.4878, 0.7599], ["Si", 0.0006, 0.3056, 0.7765], ["Si", 0.8825, 0.5755, 0.8379], ["O", 0.7132, 0.8766, 0.8975], ["Zr", 0.678, 0.0122, 0.8732], ["O", 0.4098, 0.3218, 0.8611], ["Zr", 0.3187, 0.7853, 0.7401], ["O", 0.4088, 0.4007, 0.7542], ["O", 0.0908, 0.0674, 0.7258], ["O", 0.3519, 0.152, 0.6498], ["O", 0.1685, 0.2462, 0.8384], ["Si", 0.0185, 0.8675, 0.8719], ["O", 0.1824, 0.3466, 0.6512], ["Zr", 0.4851, 0.3049, 0.681], ["O", 0.9862, 0.5079, 0.6523], ["Zr", 0.4279, 0.7092, 0.8224], ["O", 0.9934, 0.5111, 0.963], ["Zr", 0.3224, 0.1482, 0.7487], ["O", 0.7898, 0.2098, 0.8904], ["O", 0.6772, 0.8307, 0.9626], ["O", 0.2305, 0.5227, 0.9065], ["O", 0.2323, 0.8012, 0.9061], ["O", 0.1489, 0.3796, 0.7572], ["Zr", 0.8954, 0.5407, 0.7566], ["O", 0.1906, 0.7717, 0.7032], ["O", 0.7265, 0.6359, 0.9081], ["O", 0.9771, 0.9861, 0.9623], ["O", 0.1858, 0.328, 0.964], ["O", 0.4503, 0.5929, 0.8605], ["O", 0.9357, 0.857, 0.8025], ["O", 0.4972, 0.9666, 0.8967], ["O", 0.4796, 0.4735, 0.6511], ["O", 0.3494, 0.5993, 0.7312], ["Zr", 0.1627, 0.6198, 0.9318], ["O", 0.0232, 0.028, 0.6513], ["Zr", 0.2805, 0.4138, 0.8773], ["O", 0.3389, 0.6499, 0.6522], ["O", 0.9296, 0.7972, 0.7111], ["Zr", 0.3298, 0.8971, 0.8638], ["O", 0.2716, 0.7037, 0.8472], ["O", 0.4733, 0.4691, 0.9636], ["O", 0.3942, 0.8013, 0.7831], ["O", 0.0148, 0.7225, 0.8545], ["O", 0.6619, 0.8436, 0.6515], ["Si", 0.0173, 0.2492, 0.8364], ["Zr", 0.7664, 0.4867, 0.9291], ["O", 0.3488, 0.0964, 0.7032], ["O", 0.8917, 0.5146, 0.7095], ["O", 0.8563, 0.0052, 0.7012], ["Zr", 0.668, 0.9854, 0.6826], ["O", 0.6731, 0.3481, 0.9631], ["O", 0.1762, 0.9923, 0.8596], ["O", 0.5075, 0.0148, 0.9635], ["O", 0.5199, 0.9362, 0.8381], ["O", 0.9338, 0.5975, 0.803], ["O", 0.8309, 0.1646, 0.6518], ["Zr", 0.0748, 0.1742, 0.685], ["O", 0.2922, 0.9451, 0.8181], ["Zr", 0.3367, 0.9421, 0.6781], ["Zr", 0.3596, 0.9792, 0.9325], ["O", 0.6907, 0.1687, 0.6996], ["O", 0.6492, 0.7955, 0.8264], ["O", 0.8619, 0.1025, 0.8385]]}, "definitions": "The barrier for holes is the channel's valence edge less the insulator's, and that for electrons is the insulator's conduction edge less the channel's. By our own rule, the glass's valence edge passes over one filled level for every 20 anions, which in oxides usually puts it 0.2 to 0.7 eV under the highest, and with nitrogen can put it further. Its conduction edge passes over up to as many empty levels that are spread over fewer than ten atoms.", "run_times": ["r²SCAN and HSE06 on the channel's crystal (8 atoms): 8 s on 16 vCPUs (Intel Xeon).", "melt, quench and vibrations of the glass with PET-MAD, 6 runs (102 atoms): 1,764 to 1,959 s each on 4 vCPUs (AMD EPYC).", "r²SCAN relaxation of the glass in the DFT code, 6 runs (102 atoms): 129 to 312 s each on 16 vCPUs (AMD EPYC, Intel Xeon).", "levels of the glass in the DFT code, once with HSE06 and twice with dielectric-dependent PBE0, 6 runs (102 atoms): 191 to 314 s each on 16 vCPUs (AMD EPYC, Intel Xeon).", "melt and quench of the insulator on the channel with PET-MAD, 10 runs (279 atoms): 809 to 1,711 s each on 16 vCPUs (AMD EPYC, Intel Xeon).", "r²SCAN relaxation of the stack in the DFT code, 10 runs (375 atoms): 168 to 806 s each on 16 vCPUs (AMD EPYC, Intel Xeon)."]}